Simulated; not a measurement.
{"formula": "Bi2WO6", "space_group": "Pca2_1", "property": "Seebeck coefficient against doping and temperature", "of": {"carriers": "electrons"}, "method": {"name": "Boltzmann equation at a constant relaxation time, on HSE06's bands with spin–orbit coupling, as our own script fitted them to its levels and r²SCAN's", "program": "The DFT code and BoltzTraP2 26.3.1", "known_error": "In our only tests with gaps over 1 eV in r²SCAN, on three oxides and TiCoSb, whose gaps reach 2.2 eV, it fell short of all 14 measured coefficients, typically by a third. Our checks add no k-points between the lines that a note describes, so a value can occasionally be off by several times what they show, above all where many bands cross near an edge, as in a supercell."}, "notes": ["Each mass is that of one parabolic band with as many electrons and the same conductivity or Seebeck coefficient.", "While one sign of carrier conducts, the coefficient depends on how the relaxation time changes with energy, and not on its length. The second set of values has scattering in proportion to the density of states, which in doped crystals missed measurements by more, nearly always falling short, and sometimes had the wrong sign.", "The highest power factor is sought among the dopings of 10¹⁷ to 10²¹ per cm³ that give the coefficient the carriers' own sign, and leave the Fermi level within 0.5 eV of the gap.", "Doping only moves the Fermi level in the static crystal's bands, which is crude at 10²¹ per cm³. Phonon drag and polarons are left out, and whether the crystal can be so doped or so heated isn't calculated."], "caution": "Some of these results are doubtful; see the notes after them.", "structure": {"cell": {"a": 5.48, "b": 16.569, "c": 5.5}, "sites": [["Bi", "4a", 0.0228, 0.0768, 0], ["Bi", "4a", 0.0242, 0.5768, 0.4917], ["W", "4a", -0.0042, 0.7503, 0.0297], ["O", "4a", 0.0701, 0.1422, 0.6092], ["O", "4a", 0.0755, 0.643, 0.0977], ["O", "4a", 0.2149, 0.7694, 0.7952], ["O", "4a", 0.2283, 0.2688, 0.8498], ["O", "4a", 0.2356, 1.0003, 0.2863], ["O", "4a", 0.2352, 0.5005, 0.7766]], "relaxed_in": "r²SCAN", "starting_structure": "a measured one from the Crystallography Open Database"}, "values": {"net_doping_per_cm3": [1e+18, 1e+19, 1e+20, 1e+21], "seebeck_coefficient_microvolt_per_K": {"300 K": [-534, -337, -154, -35], "600 K": [-619, -422, -228, -67], "900 K": [-666, -468, -272, -93]}, "seebeck_coefficient_with_scattering_by_density_of_states_microvolt_per_K": {"300 K": [-484, -288, -118, -34], "600 K": [-582, -385, -198, -59], "900 K": [-636, -438, -245, -76]}, "seebeck_coefficient_by_axis_microvolt_per_K": {"a": {"300 K": [-527, -330, -146, -37], "600 K": [-616, -419, -227, -70], "900 K": [-666, -468, -273, -95]}, "b": {"300 K": [null, null, null, null], "600 K": [null, null, null, null], "900 K": [null, null, null, null]}, "c": {"300 K": [-539, -342, -159, -34], "600 K": [-621, -423, -229, -64], "900 K": [-665, -467, -271, -91]}}, "conductivity_over_relaxation_time_1e18_per_ohm_m_s": {"300 K": [0.027, 0.27, 2.5, 21], "600 K": [0.024, 0.24, 2.3, 20], "900 K": [0.022, 0.22, 2.2, 20]}, "conductivity_over_relaxation_time_by_axis_1e18_per_ohm_m_s": {"a": {"300 K": [0.029, 0.29, 2.6, 21], "600 K": [0.025, 0.24, 2.3, 21], "900 K": [0.023, 0.23, 2.2, 21]}, "b": {"300 K": [null, null, null, null], "600 K": [null, null, null, null], "900 K": [null, null, null, null]}, "c": {"300 K": [0.051, 0.51, 4.9, 40], "600 K": [0.047, 0.46, 4.5, 40], "900 K": [0.044, 0.44, 4.3, 39]}}, "fermi_level_above_the_conduction_band_bottom_eV": {"300 K": [-0.1, -0.04, 0.04, 0.25], "600 K": [-0.25, -0.13, 0.0, 0.25], "900 K": [-0.42, -0.24, -0.05, 0.24]}, "conductivity_mass_in_electron_masses": {"300 K": [1.0, 1.0, 1.1, 1.4], "600 K": [1.2, 1.2, 1.2, 1.4], "900 K": [1.3, 1.3, 1.3, 1.4]}, "seebeck_mass_in_electron_masses": {"300 K": [1.4, 1.4, 1.4, 1.2], "600 K": [1.3, 1.3, 1.3, 1.1], "900 K": [1.3, 1.3, 1.3, 1.1]}, "highest_power_factor_over_relaxation_time_1e10_W_per_m_K2_s": {"300 K": 6.0, "600 K": 14, "900 K": 22}, "doping_at_that_power_factor_per_cm3": {"300 K": 1e+20, "600 K": 3e+20, "900 K": 4e+20}, "seebeck_coefficient_at_that_power_factor_microvolt_per_K": {"300 K": -154, "600 K": -154, "900 K": -160}, "gap_of_these_bands_eV": 3.31}, "ground_state": {"method": "r²SCAN", "program": "dft", "energy_above_hull_meV_per_atom": 0, "magnetic_order": "none"}, "notes_on_the_results": {"notes": ["The bands are r²SCAN's, corrected by a fit to HSE06's own levels at 34 k-points. Near the edges the fit misses a point that is left out of it by about 5 meV, on average.", "The bands have a gap of 3.31 eV, against a gap of 2.50 eV in r²SCAN with spin–orbit coupling.", "The sums count the calculated bands' states within 1.2 eV of the band edges, with BoltzTraP2's limit on the Fermi function's argument (fd._FD_XMAX) set to 60. For the second set, our script finds the mean squared velocity at each energy in bins of 0.005 meV, on up to eight randomly shifted k-meshes.", "BoltzTraP2 interpolated the bands from 621 k-points that symmetry leaves distinct, and misses further points near the edges by about 2 meV. The crystal's lattice planes lie up to 16.6 Å apart, so each k-point near a band edge was put on a line of 16 across the zone, at right angles to those planes. As a check, the sums were repeated with lines of half as many, and with a Fourier series that is smoother from one line to the next, each time with other random shifts. That changes the given tables of Seebeck coefficients and conductivities by 4% or less, with a coefficient's size taken as at least 86 μV/K and at most 500. The values along an axis are null wherever it conducts under 2% as well as the best, since the fit's errors of a few meV can exceed the bands' own dispersion along it.", "The values without an axis are for grains of all orientations side by side. It can conduct under 5% as well along b as it does at best, so the coefficient there is of little use.", "The remaining notes are on the crystal's structure and ground state.", "Without spin–orbit coupling, a wide gap in r²SCAN of an oxide of Bi is typically within about 10% of the measured edge of absorption."]}, "run_times": {"this_property": ["r²SCAN+SOC single point with band energies, 8 runs (36 atoms, 18 k-points): from 37 s (bands at 4 k-points) to 2.8 min (bands at 41 k-points) on 16 vCPUs (AMD EPYC), summing to 12 min.", "Gaussian-process model of a hybrid's correction to the bands, 3 runs: 1 to 3 s each on 4 vCPUs (AMD EPYC), summing to 6 s.", "HSE06+SOC single point with band energies, 5 runs (36 atoms, 9 k-points, bands at 6 k-points, light settings): 3.3 to 4.3 min each on 32 vCPUs (AMD EPYC), summing to 19 min.", "r²SCAN+SOC single point with band energies, 10 runs (36 atoms, 18 k-points): from 2.1 min to 11 min (both of those: bands at 45 k-points) on 16 vCPUs (Intel Xeon), summing to 50 min.", "BoltzTraP2, band interpolation and Boltzmann transport, 3 runs (36 atoms, 50 bands): from 21 s (336 irreducible k-points) to 50 s (621 irreducible k-points) on 4 vCPUs (AMD EPYC), summing to 1.9 min.", "Together these used 27 vCPU-hours."]}}